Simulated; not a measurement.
{"formula": "Sr2VWO6", "space_group": "C2/m", "property": "magnetic ground state among collinear orders", "method": {"name": "r²SCAN+U (U = 1 eV on V and 3 eV on W)", "program": "dft", "known_error": "On oxides and halides with a U in our tests, it told rightly whether a magnet has a net moment or is an antiferromagnet in 158 of 184, missed measured ordered moments by 0.3 μB on average, and gave an order to 10 of 11 that really have none. Its competing phases and elements may have used any of our builds. Put on one zero, their energies agreed within 0.13 meV per atom in nine of ten, but about one magnetic run in fifty ended in another state."}, "notes": ["The moments are spins alone, and a site's is that within a sphere whose radius is about 0.4 of its atom's shortest bond. That holds only a third to three quarters of a 4d or 5d ion's spin.", "The values with spin–orbit coupling rest on a further run, with no atom moved and the spins started along c. All the others leave it out.", "The crystal's structure is within 0.1 Å of space group I4/m.", "The gap in r²SCAN+U may be too narrow, but a U on Mo or W can also open a gap in a crystal that is really a metal.", "The magnetic orders were compared without spin–orbit coupling, which is strong on W, and can change which is lowest."], "caution": "Some of these results are doubtful; see the notes after them.", "values": {"magnetic_order": "antiferromagnetic", "kind_of_order_is_decided_in_this_method": true, "net_moment_μB_per_formula_unit": 0.0, "site_moments_μB": {"V": [1.49, -1.49], "W": [0.39, -0.39]}, "with_spin_orbit": {"sizes_of_spin_moments_μB": {"V": 1.49, "W": 0.38}}, "without_it_on_the_same_k_points": {"sizes_of_spin_moments_μB": {"V": 1.49, "W": 0.39}}, "list_of_orders": [{"order": "the ground state's order (spins opposed in none of the V–W pairs at 3.93 Å, half at 3.96 Å, half of the V–V pairs at 5.57 Å, 2/3 at 5.59 Å and all at 5.62 Å)", "energy_meV_per_magnetic_atom": -26}, {"order": "spins opposed in all of the V–W pairs at 3.93 Å, half at 3.96 Å, half of the V–V pairs at 5.57 Å, 2/3 at 5.59 Å and all at 5.62 Å", "energy_meV_per_magnetic_atom": -15.5}, {"order": "spins opposed in all of the V–W pairs at 3.93 Å, none at 3.96 Å, all of the V–V pairs at 5.57 Å, 2/3 at 5.59 Å and none at 5.62 Å", "energy_meV_per_magnetic_atom": -12.1}, {"order": "parallel spins", "energy_meV_per_magnetic_atom": 0}, {"order": "V opposed to W (spins opposed in all of the V–W pairs at 3.93 Å, all at 3.96 Å, none of the V–V pairs at 5.57 Å, none at 5.59 Å and none at 5.62 Å)", "energy_meV_per_magnetic_atom": 61}]}, "structure": {"cell": {"a": 7.858, "b": 7.977, "c": 5.561, "beta": 135.04}, "sites": [["Sr", "4g", 0, 0.2512, 0], ["V", "2c", 0, 0, 0.5], ["W", "2d", 0, 0.5, 0.5], ["O", "4h", 0, 0.2497, 0.5], ["O", "4i", 0.2294, 0, 0.4409], ["O", "4i", 0.2794, 0, 0.998]], "relaxed_in": "r²SCAN+U (U = 1 eV on V and 3 eV on W)", "starting_structure": "a calculated one from the Alexandria database"}, "ground_state": {"method": "r²SCAN+U", "program": "dft", "energy_above_hull_meV_per_atom": 0}, "notes_on_the_results": {"notes": ["By their coarse meshes of k-points, the list's energies can be several meV off.", "The lowest calculated mixture of competing phases rests on the fitted energy of W, with which that metal's compounds are usually off by 0.1 eV for each of its atoms, and seldom by over 0.3. Alloys and other metal-rich compounds of W are left out in r²SCAN+U, and one of them might lower the mixture.", "Spins are parallel out to 3.93 Å, and opposed in all of the V–W pairs at 3.99 Å and in none of the V–V pairs at 5.56 Å. The spins form alternating (010) layers, 4.0 Å apart. The pairs that O bridges at over 140° are V–O–W at 3.93 Å (166°), all parallel; and V–O–W at 3.99 Å (180°), all opposed.", "This is the lowest state found from ten collinear starts. The list's distances and energies, per V or W atom, are from rougher runs with fewer k-points, on the structure relaxed from parallel spins. With the two compared states relaxed and with the full k-points, this state lies 29 meV per V or W atom below parallel spins. The list leaves out further states, from −2.4 up. In the list, the state at +61 is a metal.", "The electrons with a U may settle in several states, and this is the lowest that a search found in this cell."]}}